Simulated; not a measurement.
{"formula": "Sc7Ir2Se2", "space_group": "Imm2", "property": "optical response and colour of a metal", "method": {"name": "r²SCAN", "program": "dft", "known_error": "In our tests on 21 metals, its reflectance near 633 nm missed the measured one by 4 percentage points in the median, but by 19 to 28 in copper, TiN and AuAl₂, and in an earlier test by 38 in VN."}, "notes": ["The spectrum is that of independent particles, without local fields or spin–orbit coupling. The free electrons' damping isn't calculated, but taken as 0.1 eV. The transitions between bands are smeared by 0.1 eV, and their lifetimes, which would smooth peaks and dips, are left out.", "A reflectance is a flat surface's at normal incidence, and the colour is that of its mirror reflection in daylight. They and ε are means over polarisations. The film is free-standing and has that mean ε, and the sunlight is AM1.5G. The sphere is far smaller than the wavelength, and a value for a range is a mean over photon energy. The dip is the lowest clear local minimum from 390 to 750 nm, and its place is only rough.", "The lowest plasmon is taken as the first energy at which ε₁ rises through zero with an ε₂ under 2, or under 5 if that zero is sharp. The strongest peak of energy loss can lie far higher. Over 8 eV ε₁ often grazes zero, so the plasmon can be many eV wide, and another zero could have counted. Its energy hasn't been tested against measurement."], "values": {"unscreened_plasma_energy_of_free_electrons_eV": 1.38, "least_unscreened_plasma_energy_over_polarisations_eV": 0.66, "polarisation_of_plasmon_and_onset": "along a", "lowest_plasmon_eV": 15.82, "interband_onset_eV": null, "reflectance_percent": {"450 nm": 34, "550 nm": 38, "633 nm": 45, "650 nm": 46}, "permittivity_at_633_nm": {"ε1": 1.6, "ε2": 13}, "dip_in_reflectance": {"wavelength_nm": 440, "reflectance_percent": 34}, "interband_ε2": {"0.5 eV": 47, "0.75 eV": 38, "1 eV": 32, "1.25 eV": 27, "1.5 eV": 19, "2 eV": 13, "3 eV": 10, "5 eV": 8.0}, "colour_CIELAB": {"L*": 69, "a*": 4, "b*": 6, "C*": 7}, "sunlight_absorbed_by_an_opaque_piece_percent": 52, "daylight_through_a_10_nm_film_percent": 40, "width_of_hyperbolic_range_eV": 0.0, "absorption_of_a_small_sphere_in_water_um2_per_um3": {"400 to 700 nm": 16, "700 to 1350 nm": 6.3}, "mean_interband_ε2_from_800_to_2500_nm": 32}, "structure": {"cell": {"a": 3.705, "b": 13.99, "c": 8.626}, "sites": [["Sc", "2a", 0, 0, 0], ["Sc", "4d", 0, 0.125, 0.4129], ["Sc", "4d", 0, 0.3163, 0.6334], ["Sc", "4d", 0, 0.3613, 0.2596], ["Ir", "4d", 0, 0.2357, 0.9358], ["Se", "2a", 0, 0, 0.6595], ["Se", "2b", 0, 0.5, 0.757]], "relaxed_in": "r²SCAN", "starting_structure": "a guess, made by putting other elements into another crystal's structure, and relaxing or resizing it with learned potentials"}, "ground_state": {"method": "r²SCAN", "program": "dft", "energy_above_hull_meV_per_atom": 0, "magnetic_order": "none"}, "notes_on_the_results": {"notes": ["The free electrons' plasma energy is 1.38 eV (2.1 along a, 0.7 along b and 1.0 along c). The plasmon is given for light polarised along a, where the crystal conducts best. That polarisation's ε₁ first rises through zero at 0.25 eV, but with an ε₂ of 82 that is too damped to count as a plasmon. The lowest zero that is sharp, or has little loss, is the plasmon at 15.82 eV.", "Up to 8 eV, the mean ε₂ of the transitions between bands has a local peak of 14 at 3.6 eV. For light polarised along a, the ε₂ of the transitions between bands is already over 1 at 0.3 eV, the lowest energy that is looked at, so no onset is given. A clear window, in which it stays under 1 just above the plasmon, is looked for only where the plasmon lies under 5 eV.", "At 633 nm, by axis, ε is −1.4 + 13i along a, 5.1 + 12i along b and 1.0 + 14i along c. Depending on the polarisation, it reflects 49% along a, 40% along b and 47% along c, a contrast of 8 points by the unrounded values.", "The absorption of a small sphere of it in water has no strong, clear peak between 0.5 and 5 eV, but rises to 63 μm² per μm³ by 5 eV. The sphere's plasmon needs ε₁ near −3.5 and a small ε₂.", "From 1.10 eV to 2.24 eV, ε₁ is negative for one polarisation and positive for another, and that is the widest of several such stretches. But to count as hyperbolic it has to be larger in size than ε₂ in both, and no such range is 0.05 eV wide. Within that stretch it comes nearest at 1.60 eV, where ε is −7.0 + 18i along a, 6.2 + 14i along b and −1.8 + 16i along c."]}, "run_times": {"this_property": ["r²SCAN single point with independent-particle optics (11 atoms, 288 k-points, 72-point k-mesh for the optics, 183 bands, k·p interpolation between the k-points): 1.9 min on 4 vCPUs (AMD EPYC)."]}}